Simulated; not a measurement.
{"material": "amorphous SiO₂/largely crystalline HfO₂ with an oxide layer of In", "family": "dipole layers between amorphous silica and largely crystalline hafnia", "design": {"dopant": "In", "codopant": null, "share": 50}, "added_cations_1e14_per_cm2": {"In": 7.26}, "method": "Learned potentials made this structure. NEP89 quenched the two films, and PET-MAD relaxed them, and then, with every mass set to 25 u, melted the middle of the stack at 5000 K, held it at 3200 K for 4.5 ps, cooled it to 1400 K in 9 ps and then to 100 K, and relaxed it. r²SCAN at 500 eV (PAW, Γ point, dipole correction) then relaxed it for up to 12 steps, towards 0.12 eV/Å. Atoms tagged 0 stayed where the potentials put them, and those tagged 2 moved as one body. The undoped stacks' and crystalline oxides' values were calculated beforehand in the DFT code, with the same PAW files. A threshold shift is the vacuum step of a blank, which is the same stack with a layer of HfO₂, less this stack's.", "check_against_measurements": "This method missed its check: for six elements, differences between mean shifts were 0.32 V off, where 0.25 was allowed and predicting no change gives 0.44. That supports a large change's direction, and not its size. The other quantities are unchecked. No measured shift was compared for In.", "limits": "There is no silicon channel, gate metal or fixed charge, and the layer was put at the interface by hand. The potentials have no explicit long-range electrostatics. PET-MAD's energies favour large dipoles more than r²SCAN's do, so it probably exaggerates differences between layers. The slab's free faces can set its gap. The melt's height is fixed by an assumed volume for each oxide, which the added thickness mostly repeats.", "note": "This is one small glass. Its step scatters from glass to glass by 0.6 to 1.2 V, depending on the layer, so only the mean of many is a prediction. A state's shares are as the DFT code divides it among the atoms, and another division would give other shares.", "zero_of_the_shifts": "The blank only adds HfO₂ to HfO₂, which should shift nothing, yet its vacuum step lies 0.26 ± 0.05 V from that of the stack with no layer, for an unknown cause. So the zero of these shifts is unsure by about that much, and those from the blank were mostly more negative than the measured ones. This layer's mean shift is negative from the blank and positive from the stack with no layer, so the calculation doesn't show which way it moves a threshold.", "threshold_shift_of_all_cells_V": {"mean": -0.026, "standard_error": 0.066, "cells": 124, "mean_from_the_stack_with_no_layer": 0.25}, "r2SCAN": {"vacuum_step_hafnia_less_silica_eV": -2.116, "slab_gap_eV": 3.056, "highest_filled_state_shares": {"Si": 0.02, "O": 0.96, "Hf": 0.0, "In": 0.02}, "lowest_empty_state_shares": {"Si": 0.03, "O": 0.56, "Hf": 0.07, "In": 0.34}, "threshold_shift_V": 0.49, "largest_force_left_eV_per_angstrom": 0.087, "dopants": {"In": {"effective_coordination_number": 4.66, "oxygen_bond_angstrom": 2.115, "share_of_its_oxygens_on_Si": 0.5, "share_of_its_oxygens_on_Hf": 0.66}}, "Si_O_Si_bridges": 40, "oxygens_on_one_Si": 17, "O_O_bonds": 0}, "structure_from_the_learned_potentials": {"cell_angstrom": [10.5, 10.5, 29.0], "elements": "Si Si O O Si O O Si O Si Si Si O O O O Si Si O O O O Si O O O O O Si O Si O O O O O Si O Si O Si O O O O O O O O O Si O Si Si Si Si O Si O O O O O Si Si O O O O O O Si O O O O O O Hf O O O O O Hf O O Hf O Hf O O Hf O O O Hf Hf O Hf Hf O O Hf O O O O Hf Hf O Hf Hf Hf O O O O Hf O O O O O O O Hf O Hf Hf O O Hf O O O O Hf Hf Hf O Hf O O In In O O O In In O O O O O In In O In In O O O", "tags": "10011110111001011101001010100101101010011100011111101000111000010011101011221221211222222111112112122221121222212121111222111111212221212121112211111111111111111111", "positions_angstrom": [[9.836, 3.659, 13.013], [10.06, 7.42, 6.25], [2.42, 7.739, 7.388], [3.576, 8.09, 9.782], [10.125, 10.285, 13.586], [0.729, 3.326, 9.548], [9.984, 5.177, 12.518], [6.4, 3.985, 6.796], [6.027, 10.453, 10.773], [5.415, 0.323, 12.211], [7.714, 1.829, 13.459], [7.18, 6.887, 5.944], [9.618, 8.591, 7.302], [3.894, 0.767, 12.202], [2.889, 2.609, 8.313], [0.612, 9.285, 9.663], [1.31, 2.576, 10.897], [8.792, 6.203, 11.982], [6.654, 5.325, 5.854], [2.672, 6.024, 18.346], [2.307, 5.9, 5.593], [6.117, 7.909, 5.213], [3.8, 4.386, 11.34], [0.992, 3.598, 6.787], [4.438, 4.134, 9.855], [8.722, 7.001, 5.384], [9.564, 7.448, 11.201], [6.251, 1.048, 8.36], [8.091, 9.01, 7.667], [5.38, 5.202, 15.232], [3.432, 8.661, 8.239], [1.7, 1.032, 10.522], [6.251, 1.618, 12.791], [0.709, 1.144, 8.234], [4.922, 4.239, 12.441], [4.889, 4.062, 7.366], [3.316, 2.428, 16.698], [2.571, 5.163, 8.067], [4.986, 8.916, 5.838], [1.619, 7.917, 11.592], [1.477, 0.083, 9.187], [10.339, 9.799, 12.067], [0.806, 8.001, 5.346], [0.138, 6.085, 7.011], [6.625, 2.439, 6.215], [3.286, 9.664, 14.42], [7.939, 1.722, 10.209], [7.907, 5.43, 10.875], [0.749, 0.836, 14.033], [7.926, 6.636, 13.282], [3.102, 7.443, 11.214], [2.778, 10.134, 8.231], [0.225, 8.576, 11.108], [1.266, 2.675, 8.121], [3.678, 4.028, 8.433], [6.469, 0.862, 6.736], [3.12, 5.842, 11.199], [4.462, 8.673, 13.799], [0.228, 2.677, 12.081], [7.447, 4.266, 7.996], [7.717, 10.283, 6.68], [4.834, 8.659, 7.444], [3.55, 8.438, 5.152], [7.078, 0.479, 9.643], [1.484, 5.181, 6.841], [7.299, 7.582, 7.43], [2.604, 3.3, 11.555], [7.909, 9.645, 9.159], [8.655, 0.562, 13.553], [5.354, 0.035, 5.811], [4.028, 7.837, 12.499], [2.321, 7.546, 5.774], [7.767, 8.063, 20.164], [10.244, 0.896, 19.515], [3.666, 4.36, 23.797], [6.112, 7.854, 23.845], [5.08, 7.909, 19.806], [6.432, 6.103, 22.033], [7.548, 0.855, 22.313], [5.123, 0.849, 19.913], [3.711, 6.099, 21.837], [2.81, 4.057, 16.62], [2.558, 7.866, 20.161], [8.965, 9.602, 21.836], [7.549, 4.354, 22.319], [8.919, 7.855, 23.794], [3.665, 0.855, 23.788], [2.3, 7.852, 22.315], [6.107, 0.85, 23.838], [3.77, 2.495, 19.718], [2.655, 0.818, 20.275], [7.767, 0.913, 20.145], [3.49, 9.391, 16.452], [0.175, 6.068, 18.15], [8.913, 0.857, 23.789], [7.409, 7.948, 16.376], [1.326, 7.764, 18.473], [10.213, 6.102, 23.422], [5.075, 9.672, 17.789], [2.3, 4.354, 22.319], [4.965, 9.6, 23.416], [6.43, 2.605, 22.031], [1.185, 9.603, 22.035], [8.929, 2.925, 16.196], [10.243, 3.132, 17.768], [6.111, 4.35, 23.848], [3.901, 2.323, 15.054], [8.959, 2.608, 21.837], [4.962, 6.101, 23.424], [2.297, 0.854, 22.317], [3.71, 2.61, 21.838], [1.34, 4.366, 18.47], [7.552, 7.852, 22.318], [9.12, 2.662, 19.671], [1.181, 6.102, 22.028], [2.446, 7.714, 16.553], [7.239, 2.361, 14.943], [7.846, 6.286, 18.457], [9.198, 9.595, 19.714], [8.917, 4.36, 23.794], [3.713, 9.6, 21.832], [1.18, 2.603, 22.027], [2.286, 2.431, 18.255], [7.702, 9.766, 18.194], [2.591, 4.266, 20.163], [10.422, 4.283, 19.991], [6.443, 0.874, 18.477], [7.822, 4.629, 16.37], [10.212, 9.602, 23.424], [4.095, 6.06, 19.732], [0.862, 7.85, 23.844], [0.856, 0.854, 23.846], [4.962, 2.603, 23.423], [7.604, 2.519, 18.076], [0.86, 4.35, 23.845], [7.874, 4.312, 20.139], [3.669, 7.853, 23.787], [3.825, 9.635, 19.759], [10.211, 2.603, 23.421], [9.308, 6.06, 19.763], [4.748, 7.915, 15.215], [6.631, 7.889, 18.39], [6.436, 9.601, 22.025], [8.959, 6.105, 21.836], [3.795, 6.023, 16.318], [0.778, 0.802, 17.681], [5.687, 9.622, 13.3], [4.698, 2.154, 17.645], [2.518, 0.901, 16.369], [6.678, 4.538, 18.198], [5.419, 3.428, 14.213], [5.053, 4.227, 19.528], [5.288, 6.295, 17.868], [9.98, 9.039, 14.591], [8.302, 3.135, 12.69], [9.445, 0.935, 16.464], [8.929, 9.375, 16.267], [7.68, 3.714, 9.911], [2.44, 9.608, 18.248], [7.209, 6.295, 15.147], [2.688, 1.08, 13.8], [10.346, 7.87, 19.98], [10.372, 9.202, 17.852], [10.006, 3.456, 14.61]]}, "structure_after_r2SCAN": {"cell_angstrom": [10.5, 10.5, 29.0], "elements": "Si Si O O Si O O Si O Si Si Si O O O O Si Si O O O O Si O O O O O Si O Si O O O O O Si O Si O Si O O O O O O O O O Si O Si Si Si Si O Si O O O O O Si Si O O O O O O Si O O O O O O Hf O O O O O Hf O O Hf O Hf O O Hf O O O Hf Hf O Hf Hf O O Hf O O O O Hf Hf O Hf Hf Hf O O O O Hf O O O O O O O Hf O Hf Hf O O Hf O O O O Hf Hf Hf O Hf O O In In O O O In In O O O O O In In O In In O O O", "tags": "10011110111001011101001010100101101010011100011111101000111000010011101011221221211222222111112112122221121222212121111222111111212221212121112211111111111111111111", "positions_angstrom": [[9.954, 3.759, 12.937], [10.06, 7.42, 6.25], [2.42, 7.739, 7.388], [3.599, 8.086, 9.767], [10.236, 10.387, 13.513], [0.751, 3.341, 9.548], [10.138, 5.263, 12.423], [6.4, 3.985, 6.796], [6.117, 10.497, 10.759], [5.528, 0.444, 12.171], [7.836, 1.943, 13.392], [7.18, 6.887, 5.944], [9.618, 8.591, 7.302], [4.011, 0.89, 12.135], [2.889, 2.609, 8.313], [0.666, 9.3, 9.633], [1.373, 2.598, 10.878], [8.911, 6.261, 11.901], [6.654, 5.325, 5.854], [2.851, 6.174, 18.24], [2.307, 5.9, 5.593], [6.117, 7.909, 5.213], [3.835, 4.441, 11.337], [0.992, 3.598, 6.787], [4.423, 4.188, 9.846], [8.722, 7.001, 5.384], [9.642, 7.532, 11.16], [6.251, 1.048, 8.36], [8.091, 9.01, 7.667], [5.548, 5.354, 15.141], [3.432, 8.661, 8.239], [1.77, 1.06, 10.503], [6.379, 1.737, 12.724], [0.709, 1.144, 8.234], [4.998, 4.293, 12.389], [4.889, 4.062, 7.366], [3.491, 2.581, 16.591], [2.571, 5.163, 8.067], [4.986, 8.916, 5.838], [1.688, 8.009, 11.628], [1.508, 0.106, 9.177], [10.414, 9.913, 11.992], [0.806, 8.001, 5.346], [0.138, 6.085, 7.011], [6.625, 2.439, 6.215], [3.41, 9.801, 14.336], [8.031, 1.739, 10.154], [8.07, 5.463, 10.784], [0.882, 0.892, 14.011], [8.028, 6.66, 13.193], [3.153, 7.496, 11.221], [2.778, 10.134, 8.231], [0.301, 8.646, 11.091], [1.266, 2.675, 8.121], [3.678, 4.028, 8.433], [6.469, 0.862, 6.736], [3.14, 5.894, 11.28], [4.581, 8.802, 13.722], [0.291, 2.695, 12.059], [7.447, 4.266, 7.996], [7.717, 10.283, 6.68], [4.834, 8.659, 7.444], [3.55, 8.438, 5.152], [7.139, 0.507, 9.609], [1.484, 5.181, 6.841], [7.299, 7.582, 7.43], [2.646, 3.338, 11.563], [7.944, 9.654, 9.151], [8.783, 0.69, 13.504], [5.354, 0.035, 5.811], [4.141, 7.96, 12.436], [2.321, 7.546, 5.774], [7.978, 8.219, 20.046], [10.444, 1.053, 19.404], [3.893, 4.518, 23.678], [6.338, 8.013, 23.726], [5.277, 8.071, 19.7], [6.658, 6.261, 21.914], [7.775, 1.013, 22.194], [5.324, 1.008, 19.8], [3.937, 6.258, 21.718], [2.977, 4.21, 16.513], [2.766, 8.016, 20.042], [9.192, 9.76, 21.717], [7.775, 4.512, 22.2], [9.146, 8.013, 23.675], [3.892, 1.014, 23.669], [2.526, 8.01, 22.196], [6.333, 1.008, 23.719], [3.964, 2.655, 19.601], [2.858, 0.976, 20.151], [7.969, 1.064, 20.034], [3.662, 9.534, 16.349], [0.355, 6.219, 18.039], [9.14, 1.015, 23.67], [7.549, 8.104, 16.278], [1.512, 7.912, 18.365], [10.44, 6.261, 23.303], [5.258, 9.833, 17.679], [2.526, 4.512, 22.2], [5.191, 9.759, 23.297], [6.657, 2.763, 21.912], [1.412, 9.762, 21.916], [9.089, 3.061, 16.107], [10.416, 3.292, 17.664], [6.337, 4.508, 23.729], [4.059, 2.466, 14.96], [9.185, 2.766, 21.718], [5.189, 6.259, 23.305], [2.523, 1.013, 22.198], [3.936, 2.769, 21.719], [1.526, 4.52, 18.361], [7.778, 8.01, 22.199], [9.322, 2.814, 19.56], [1.407, 6.26, 21.908], [2.609, 7.863, 16.459], [7.384, 2.474, 14.886], [8.023, 6.435, 18.348], [9.4, 9.747, 19.603], [9.144, 4.518, 23.675], [3.939, 9.758, 21.713], [1.406, 2.761, 21.908], [2.465, 2.584, 18.145], [7.89, 9.914, 18.091], [2.785, 4.419, 20.049], [10.618, 4.437, 19.884], [6.64, 1.02, 18.369], [7.992, 4.763, 16.277], [10.439, 9.76, 23.305], [4.281, 6.226, 19.616], [1.088, 8.009, 23.725], [1.082, 1.013, 23.727], [5.188, 2.761, 23.304], [7.78, 2.667, 17.978], [1.087, 4.509, 23.726], [8.074, 4.466, 20.023], [3.896, 8.012, 23.668], [4.024, 9.798, 19.639], [10.437, 2.762, 23.302], [9.5, 6.216, 19.639], [4.885, 8.054, 15.14], [6.814, 8.036, 18.284], [6.662, 9.76, 21.906], [9.186, 6.263, 21.717], [3.961, 6.172, 16.205], [0.956, 0.948, 17.559], [5.809, 9.763, 13.278], [4.879, 2.321, 17.536], [2.69, 1.051, 16.27], [6.855, 4.682, 18.092], [5.593, 3.569, 14.153], [5.241, 4.388, 19.421], [5.462, 6.45, 17.763], [10.056, 9.118, 14.482], [8.406, 3.262, 12.629], [9.599, 1.08, 16.398], [9.088, 9.524, 16.181], [7.807, 3.732, 9.876], [2.621, 9.762, 18.143], [7.372, 6.432, 15.079], [2.802, 1.234, 13.717], [10.549, 8.024, 19.873], [10.558, 9.357, 17.744], [10.157, 3.586, 14.528]]}, "run_times": ["melt and quench of 2 cells with the learned potential PET-MAD, 64 runs (164 atoms): 2,241 to 4,167 s each on 4 vCPUs (AMD EPYC, Intel Xeon).", "r²SCAN relaxation, 127 runs (164 atoms): 98 to 1,196 s each on 16 vCPUs (AMD EPYC, Intel Xeon).", "HSE06 single point, 4 runs (164 atoms): 420 to 508 s each on 16 vCPUs (AMD EPYC)."]}